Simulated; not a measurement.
{"formula": "Sr5Zn2Ga5", "space_group": "C2/m", "property": "magnetic ground state among collinear orders", "method": {"name": "r²SCAN", "program": "dft", "known_error": "On metals with no moment on V to Ni or in an f shell in our tests, it told rightly whether a magnet has a net moment or is an antiferromagnet in 4 of 7, gave moments to 7 of 18 that have no magnetic order, and made weak magnets' moments several times too large. Its competing phases and elements may have used any of our builds. Put on one zero, their energies agreed within 0.13 meV per atom in nine of ten, but about one magnetic run in fifty ended in another state."}, "notes": ["The moments are spins alone, and a site's is that within a sphere whose radius is about 0.4 of its atom's shortest bond.", "A label such as Sr1 counts that element's sites, in the structure's order."], "caution": "Some of these results are doubtful; see the notes after them.", "structure": {"cell": {"a": 16.18, "b": 4.338, "c": 12.065, "beta": 126.88}, "sites": [["Sr", "2a", 0, 0, 0], ["Sr", "4i", 0.3043, 0, 0.4129], ["Sr", "4i", 0.3701, 0, 0.1718], ["Zn", "4i", 0.395, 0, 0.7367], ["Ga", "2c", 0, 0, 0.5], ["Ga", "4i", 0.0626, 0, 0.3349], ["Ga", "4i", 0.3012, 0, 0.8486]], "relaxed_in": "r²SCAN", "starting_structure": "a calculated one from the Alexandria database"}, "values": {"magnetic_order": "ferromagnetic", "kind_of_order_is_decided_in_this_method": true, "net_moment_μB_per_formula_unit": 1.29, "magnetisation_T": 0.044, "site_moments_μB": {"Sr1": 0.04, "Sr2": 0.04, "Sr3": 0.03, "Ga1": -0.05, "Ga2": 0.08, "Ga3": 0.08}, "spin_polarisation_at_fermi_level_percent": -7, "list_of_orders": [{"order": "parallel spins", "energy_meV_per_magnetic_atom": 0}, {"order": "no moments", "energy_meV_per_magnetic_atom": 9.6}]}, "ground_state": {"method": "r²SCAN", "program": "dft", "energy_above_hull_meV_per_atom": 112}, "notes_on_the_results": {"notes": ["By their coarse meshes of k-points, the list's energies can be several meV off.", "The polarisation is averaged over about 0.1 eV, and is negative since it favours the minority spin.", "DFT often gives a metal weak moments that the real one lacks, so this one's may not be real.", "This is the lowest state found from seven collinear starts. The list's distances and energies, per Ga, are from rougher runs with fewer k-points, on the structure relaxed from parallel spins. With the two compared states relaxed and with the full k-points, the best other state lies 4.9 meV per Ga higher. Most of the moment lies outside the spheres of the atoms that count as magnetic, so these energies aren't couplings between those atoms' spins."]}}